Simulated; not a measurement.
{"property": "how strain changes a hop's barrier", "host": "zircon-type HfSiO4", "formula": "HfSiO4", "defect": "an interstitial Pd", "symbol": "Pd_i", "method": "Plane-wave PAW DFT, in a supercell of 180 sites with one k-point away from Γ, Gaussian smearing of 0.01 eV and no symmetry, at 0 K and without vibrations, dispersion or spin–orbit coupling. The starts are the lowest form and the highest saddle of the lowest path for long-range travel that a search with elastic bands had found in r²SCAN, without strain and with an older build. r²SCAN relaxed the atoms to 0.005 eV/Å without strain, and to 0.01 at each strain of the series. The saddle, to twice those forces, came from a minimum-mode search that tested its curvature and order once but not its ends, and was mostly followed by relaxations across that mode and our own Newton steps along it. HSE06 and PBEsol each moved the atoms again, without strain. Each method has its own lattice and elastic constants, and its cutoff's middle is 570 eV in r²SCAN, 510 eV in HSE06 and 510 eV in PBEsol. Each relaxed cell was searched for lower electronic states. A strained one starts from the unstrained structure and magnetic order, so another form may come lower under strain. Dipoles come from the stress less the perfect supercell's, averaged over the defect's own symmetry.", "known_error": "This kind missed its check against measurements. The main methods missed five measured migration volumes, all small, by 93% of their mean size on average. Only one was in a host with a gap, germanium, where r²SCAN has the right sign but over twice the size. No saddle's anisotropy was checked. A migration volume can depend on the supercell's size, mostly in oxides and Ge. In r²SCAN a larger supercell changed 13 of 77 migration volumes by over 10% and 0.5 Å³, with a median of 19% among those. Ten of them were among the 32 in oxides, and two among the five in Ge.", "definitions": "Strain and stress are positive in tension. The conventional cell's a lies along x and its b in the plane of x and y, and tensors are listed as xx, yy, zz, yz, xz and xy. The elastic dipole is minus the formation energy's slope in the strain, with the atoms' chemical potentials fixed. The relaxation volume is that energy's slope in the pressure, where 1 Å³ is 6.24 meV/GPa. It's the crystal's change of volume at a fixed number of sites. An atom's listed neighbours are only its nearest, and may leave out bonds that are over about a tenth longer. The barrier is the saddle's energy over the lowest form's, which needn't lie beside it, and leaves out the defect's formation. The migration dipole is the saddle's less the mean over the lowest form's orientations, and a positive migration volume means that pressure raises the barrier. Under biaxial strain the crystal is a film on the named plane with a free face, and under uniaxial stress a bar along the named direction with free sides, both by linear elasticity. Slopes are for the printed orientation under each equivalent plane or direction. The series takes at each sign the one that lowers the energy most, as if the defect could turn, and does so for the form and the saddle separately, so it gives the easiest copy of this hop, which needn't be enough for long-range travel. The barrier's slopes hold only while a strain splits the lowest form's orientations by less than kT.", "notes": ["This charge needn't be the stable one at a given Fermi level.", "Without strain, one such path runs only along one line, or any equivalent one, and the search found none as low that spreads further."], "host_crystal": {"space_group": "I4_1/amd", "a_b_c_Å": {"r²SCAN": [6.581, 6.581, 5.971], "HSE06": [6.591, 6.591, 5.958], "PBEsol": [6.582, 6.582, 5.965]}, "volume_per_atom_Å3": {"r²SCAN": 10.78, "HSE06": 10.78, "PBEsol": 10.77}, "bulk_modulus_GPa": {"r²SCAN": 235, "HSE06": 231, "PBEsol": 226}, "elastic_constants_in_r²SCAN_GPa": {"C11": 448, "C12": 69, "C13": 156, "C33": 501, "C44": 117, "C66": 53}, "band_gap_eV": {"r²SCAN": 5.99, "HSE06": 7.24, "PBEsol": 5.37}, "gap_under_pressure_meV_per_GPa": {"r²SCAN": 24.8, "HSE06": 24.6, "PBEsol": 22.8}}, "lowest_form": {"charge": 0, "net_spin_μB": 0, "structure_in_r²SCAN": {"point_group_within_0.1_Å": "1", "in_words": "One Pd lies between the sites, with 2 O at 2.06 to 2.09 Å, 2 Si at 2.37 to 2.47 Å, 2 O at 2.40 Å and 2 Hf at 2.64 to 2.71 Å. The host's other largest moves are O by 0.43 Å and O by 0.33 Å.", "nearest_atoms_Å": ["Pd 0.00 0.00 0.00", "O -2.00 -0.33 -0.33", "O 2.04 -0.32 0.32", "Si -1.62 -1.55 0.78", "O -0.36 2.05 1.20", "O 0.50 2.03 -1.18", "Si 1.75 -1.56 -0.78", "Hf -1.66 1.91 -0.77", "Hf 1.77 1.91 0.77"]}, "Bader_charges_and_volumes_in_r²SCAN": "Pd -0.05 e and 15.5 Å³; the perfect host's Hf +2.81 e and 9.4 Å³; the perfect host's O -1.53 e and 13.1 Å³; the perfect host's Si +3.32 e and 2.8 Å³", "elastic_dipole_eV": {"r²SCAN": [14.5, 18.2, 13.0, -0.3, -0.2, 0.0], "HSE06": [14.5, 17.9, 12.4, 0.0, -0.4, 0.0], "PBEsol": [12.6, 16.7, 12.6, 0.0, -0.2, 0.0]}, "relaxation_volume_Å3": {"r²SCAN": 10.6, "HSE06": 10.7, "PBEsol": 10.0}}, "saddle": {"charge": 0, "net_spin_μB": 0, "structure_in_r²SCAN": {"point_group_within_0.1_Å": "2", "in_words": "One Pd lies between the sites, with 4 O at 2.17 to 2.24 Å, 1 Si at 2.37 Å, 1 Hf at 2.59 Å and 2 Hf at 2.81 to 2.82 Å. The host's other largest moves are O by 0.37 Å, O by 0.37 Å, O by 0.35 Å and O by 0.35 Å.", "nearest_atoms_Å": ["Pd 0.00 0.00 0.00", "O -2.10 -0.33 -0.48", "O 0.33 2.10 0.48", "O 0.45 -1.89 1.13", "O 1.89 -0.45 -1.13", "Si 1.67 -1.68 0.00", "Hf -1.83 1.83 0.00", "Hf 1.58 1.77 -1.50", "Hf -1.77 -1.59 1.51"]}, "Bader_charges_and_volumes_in_r²SCAN": "Pd -0.01 e and 15.1 Å³", "elastic_dipole_eV": {"r²SCAN": [15.9, 15.9, 11.7, 0.0, 0.0, -2.7], "HSE06": [15.6, 15.6, 11.3, 0.0, 0.0, -2.7], "PBEsol": [14.1, 14.1, 11.1, -0.2, -0.2, -2.8]}, "relaxation_volume_Å3": {"r²SCAN": 10.2, "HSE06": 10.2, "PBEsol": 9.5}}, "hop": {"largest_moves_between_its_ends": "Pd by (0.3, 0.3, 1.5) Å", "barrier_eV": {"r²SCAN": 0.1, "HSE06": 0.05, "PBEsol": 0.15}, "migration_dipole_eV": {"r²SCAN": [-0.4, -0.4, -1.3, 0.0, 0.0, -2.7], "HSE06": [-0.5, -0.5, -1.1, 0.0, 0.0, -2.7], "PBEsol": [-0.5, -0.5, -1.5, -0.2, -0.2, -2.8]}, "migration_volume_Å3": {"r²SCAN": -0.4, "HSE06": -0.5, "PBEsol": -0.5}, "slopes_of_the_barrier": {"meV_per_%_of_biaxial_strain": {"(0 0 1)": {"r²SCAN": 0, "HSE06": 5, "PBEsol": 0}}, "meV_per_%_of_strain_under_uniaxial_stress": {"[1 0 0], [0 1 0]": {"r²SCAN": 0, "HSE06": 2, "PBEsol": 0}}}, "classical_rates_with_an_assumed_prefactor_of_1e13_per_s": {"at_400_°C": "A method's barrier is under 3 kT, so such a rate doesn't apply."}}, "agreement_of_the_methods": "Each of the defect's volumes and slopes has 3 methods. Of the 3 that aren't close to zero, they agree on every sign, and their range is a median 7% of the largest size.", "series_in_r²SCAN": {"hydrostatic_pressure": {"volume_change_%": [-1.5, 0.0, 1.5], "pressure_GPa": [3.67, 0.0, -3.39], "lowest_form": {"change_in_formation_energy_meV": [235, 0, -233], "mean_distance_from_Pd_to_its_2_nearest_O_Å": [2.066, 2.072, 2.079]}, "saddle": {"change_in_formation_energy_meV": [226, 0, -224], "mean_distance_from_Pd_to_its_4_nearest_O_Å": [2.205, 2.21, 2.215]}, "barrier_eV": [0.093, 0.102, 0.111]}, "biaxial_strain_on_(0 0 1)": {"strain_%": [-2.0, -1.0, 0.0, 1.0, 2.0], "stress_GPa": [-9.27, -4.41, 0.0, 3.98, 7.53], "volume_change_per_unit_strain": 1.38, "lowest_form": {"change_in_formation_energy_meV": [494, 246, 0, -249, -503], "mean_distance_from_Pd_to_its_2_nearest_O_Å": [2.049, 2.059, 2.072, 2.089, 2.111]}, "saddle": {"change_in_formation_energy_meV": [486, 244, 0, -249, -508], "mean_distance_from_Pd_to_its_4_nearest_O_Å": [2.196, 2.202, 2.21, 2.219, 2.231]}, "barrier_eV": [0.093, 0.1, 0.102, 0.102, 0.097]}, "uniaxial_stress_along_[1 0 0]_unless_another_is_named": {"strain_%": [-1.0, 0.0, 1.0], "stress_GPa": [-4.13, 0.0, 3.83], "volume_change_per_unit_strain": 0.65, "lowest_form": {"direction": ["[1 0 0]", null, "[0 1 0]"], "change_in_formation_energy_meV": [95, 0, -139], "mean_distance_from_Pd_to_its_2_nearest_O_Å": [2.058, 2.072, 2.072]}, "saddle": {"change_in_formation_energy_meV": [115, 0, -119], "mean_distance_from_Pd_to_its_4_nearest_O_Å": [2.207, 2.21, 2.215]}, "barrier_eV": [0.122, 0.102, 0.122]}}, "run_times": ["r²SCAN relaxation and search for lower states of the perfect supercell, in the DFT code (180 atoms): 201 s on 16 vCPUs (AMD EPYC).", "r²SCAN relaxation and search for lower states, in the DFT code (181 atoms): 412 s on 16 vCPUs (AMD EPYC 9755).", "r²SCAN relaxations and searches for lower states under strain of the perfect supercell, in the DFT code, 4 runs (180 atoms): 239 to 641 s each on 16 vCPUs (AMD EPYC).", "r²SCAN relaxations and searches for lower states under strain, in the DFT code (181 atoms): 2,865 s on 16 vCPUs (Intel Xeon 6975P-C).", "r²SCAN saddle search and search for lower states, in the DFT code (181 atoms): 1,336 s on 16 vCPUs (AMD EPYC 9755).", "r²SCAN saddle searches and searches for lower states under strain, in the DFT code (181 atoms): 2,389 s on 16 vCPUs (AMD EPYC 9755).", "HSE06 relaxation and search for lower states of the perfect supercell, in the DFT code (180 atoms): 38 s on one H200.", "HSE06 relaxation and search for lower states, in the DFT code (181 atoms): 49 s on one H100.", "HSE06 saddle search and search for lower states, in the DFT code (181 atoms): 45 s on one H100.", "PBEsol relaxation and search for lower states of the perfect supercell, in the DFT code (180 atoms): 111 s on 8 vCPUs (AMD EPYC).", "PBEsol relaxation and search for lower states, in the DFT code (181 atoms): 317 s on 8 vCPUs (AMD EPYC 9755).", "PBEsol saddle search and search for lower states, in the DFT code (181 atoms): 316 s on 8 vCPUs (AMD EPYC 9755)."]}